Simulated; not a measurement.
{"formula": "Ca2CuTeO6", "space_group": "P2_1/c", "property": "magnetic ground state among collinear orders", "method": {"name": "r²SCAN", "program": "dft", "known_error": "On insulators without a U in our tests, it told rightly whether a magnet has a net moment or is an antiferromagnet in 124 of 135, missed measured ordered moments by 0.4 μB on average, and gave an order to 9 of 22 that really have none. Its competing phases and elements may have used any of our builds. Put on one zero, their energies agreed within 0.13 meV per atom in nine of ten, but about one magnetic run in fifty ended in another state."}, "notes": ["The moments are spins alone, and a site's is that within a sphere whose radius is about 0.4 of its atom's shortest bond.", "A label such as O1 counts that element's sites, in the structure's order.", "The values with spin–orbit coupling rest on a further run, with no atom moved and the spins started along c. All the others leave it out."], "caution": "Some of these results are doubtful; see the notes after them.", "structure": {"cell": {"a": 5.521, "b": 5.72, "c": 9.259, "beta": 126.5}, "sites": [["Ca", "4e", 0.2589, 0.0582, 0.7498], ["Cu", "2a", 0, 0, 0], ["Te", "2d", 0.5, 0, 0.5], ["O", "4e", 0.1538, 0.0345, 0.2488], ["O", "4e", 0.2597, 0.6818, 0.0456], ["O", "4e", 0.3705, 0.2181, 0.0495]], "relaxed_in": "r²SCAN", "starting_structure": "a calculated one from the Alexandria database"}, "values": {"magnetic_order": "antiferromagnetic", "kind_of_order_is_decided_in_this_method": true, "net_moment_μB_per_formula_unit": 0.0, "site_moments_μB": {"Cu": [0.69, -0.69], "O1": [0.06, -0.06], "O3": 0.0}, "with_spin_orbit": {"sizes_of_spin_moments_μB": {"Cu": 0.68}}, "without_it_on_the_same_k_points": {"sizes_of_spin_moments_μB": {"Cu": 0.69}}, "list_of_orders": [{"order": "the ground state's order (spins opposed in half of the Cu–Cu pairs at 5.45 Å, all at 5.52 Å, all at 5.72 Å and all at 7.44 Å)", "energy_meV_per_magnetic_atom": -3.9}, {"order": "spins opposed in half of the Cu–Cu pairs at 5.45 Å, all at 5.52 Å, none at 5.72 Å and all at 7.44 Å", "energy_meV_per_magnetic_atom": -3.7}, {"order": "spins opposed in half of the Cu–Cu pairs at 5.45 Å, none at 5.52 Å, all at 5.72 Å and all at 7.44 Å", "energy_meV_per_magnetic_atom": -3.4}, {"order": "spins opposed in half of the Cu–Cu pairs at 5.45 Å, all at 5.52 Å, all at 5.72 Å and none at 7.44 Å", "energy_meV_per_magnetic_atom": -3.0}, {"order": "spins opposed in all of the Cu–Cu pairs at 5.45 Å, none at 5.52 Å, none at 5.72 Å and none at 7.44 Å", "energy_meV_per_magnetic_atom": -2.4}, {"order": "parallel spins", "energy_meV_per_magnetic_atom": 0}]}, "ground_state": {"method": "r²SCAN", "program": "dft", "energy_above_hull_meV_per_atom": 31}, "notes_on_the_results": {"notes": ["By their coarse meshes of k-points, the list's energies can be several meV off.", "In a separate calculation of its elastic constants at 0 K, a strain lowered the structure's energy, so it came out mechanically unstable. These values are for it undistorted.", "Spins are opposed in half of the Cu–Cu pairs at 5.45 Å and in all at 5.52 Å. The spins form (110) layers 1.8 Å apart, two up and two down.", "This is the lowest state found from 11 collinear starts. The list's distances and energies, per Cu, are from rougher runs with fewer k-points, on the structure relaxed from parallel spins. With the full k-points, and relaxed only where that promised a gain, this state lies 3.9 meV per Cu below parallel spins. Relaxing this order promised next to no gain, so its structure is the one to which the parallel start relaxed. The list leaves out further states, from −2.6 up.", "Without a U, the gap in r²SCAN of a compound with moments on an open d shell can be several times too narrow."]}}